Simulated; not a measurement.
{"material": "amorphous SiO₂/largely crystalline HfO₂ with an oxide layer of 50% Ca and 50% Sn", "family": "dipole layers between amorphous silica and largely crystalline hafnia", "design": {"dopant": "Sn", "codopant": "Ca", "share": 50}, "added_cations_1e14_per_cm2": {"Ca": 3.63, "Sn": 3.63}, "method": "Learned potentials made this structure. NEP89 quenched the two films, and PET-MAD relaxed them, and then, with every mass set to 25 u, melted the middle of the stack at 5000 K, held it at 3200 K for 4.5 ps, cooled it to 1400 K in 9 ps and then to 100 K, and relaxed it. r²SCAN at 500 eV (PAW, Γ point, dipole correction) then relaxed it for up to 12 steps, towards 0.12 eV/Å. Atoms tagged 0 stayed where the potentials put them, and those tagged 2 moved as one body. The undoped stacks' and crystalline oxides' values were calculated beforehand in the DFT code, with the same PAW files. A threshold shift is the vacuum step of a blank, which is the same stack with a layer of HfO₂, less this stack's.", "check_against_measurements": "This method missed its check: for six elements, differences between mean shifts were 0.32 V off, where 0.25 was allowed and predicting no change gives 0.44. That supports a large change's direction, and not its size. The other quantities are unchecked. No measured shift was compared for Ca. No measured shift was compared for Sn.", "limits": "There is no silicon channel, gate metal or fixed charge, and the layer was put at the interface by hand. The potentials have no explicit long-range electrostatics. PET-MAD's energies favour large dipoles more than r²SCAN's do, so it probably exaggerates differences between layers. The slab's free faces can set its gap. The melt's height is fixed by an assumed volume for each oxide, which the added thickness mostly repeats.", "note": "This is one small glass. Its step scatters from glass to glass by 0.6 to 1.2 V, depending on the layer, so only the mean of many is a prediction. A state's shares are as the DFT code divides it among the atoms, and another division would give other shares.", "zero_of_the_shifts": "The blank only adds HfO₂ to HfO₂, which should shift nothing, yet its vacuum step lies 0.26 ± 0.05 V from that of the stack with no layer, for an unknown cause. So the zero of these shifts is unsure by about that much, and those from the blank were mostly more negative than the measured ones.", "threshold_shift_of_all_cells_V": {"mean": -0.522, "standard_error": 0.074, "cells": 123, "mean_from_the_stack_with_no_layer": -0.273}, "r2SCAN": {"vacuum_step_hafnia_less_silica_eV": -1.739, "slab_gap_eV": 2.638, "highest_filled_state_shares": {"Si": 0.04, "O": 0.94, "Hf": 0.0, "Sn": 0.0, "Ca": 0.02}, "lowest_empty_state_shares": {"Si": 0.03, "O": 0.59, "Hf": 0.04, "Sn": 0.31, "Ca": 0.03}, "threshold_shift_V": 0.346, "largest_force_left_eV_per_angstrom": 0.097, "dopants": {"Ca": {"effective_coordination_number": 4.75, "oxygen_bond_angstrom": 2.347, "share_of_its_oxygens_on_Si": 0.59, "share_of_its_oxygens_on_Hf": 0.35}, "Sn": {"effective_coordination_number": 4.87, "oxygen_bond_angstrom": 2.022, "share_of_its_oxygens_on_Si": 0.33, "share_of_its_oxygens_on_Hf": 0.56}}, "Si_O_Si_bridges": 42, "oxygens_on_one_Si": 12, "O_O_bonds": 0}, "structure_from_the_learned_potentials": {"cell_angstrom": [10.5, 10.5, 29.0], "elements": "Si O O O O O O O O O Si Si O Si O O O O O Si O O Si Si Si O O Si O O O O O Si Si Si Si O O O Si O Si O O Si O Si O O O O O O O Si Si O O Si O Si Si O O Si O O O O O Si Hf Hf O Hf Hf O O O Hf O Hf O O O O O O O O O O O Hf Hf O O O O O O O O O O O Hf O O O Hf O Hf Hf O Hf O O Hf O Hf Hf O O Hf O O Hf O O Hf Hf O Hf O O O Hf O Hf O O Hf Sn O O O O Sn O Sn Ca O Ca O O O O O O Ca Ca Sn", "tags": "01001000000011111010000110011010001111010101011010101011001001100001111011121212221222222221112211222112122112121211121212221112211121211112122111111111111111111111", "positions_angstrom": [[1.001, 0.464, 6.314], [0.748, 9.212, 10.102], [0.733, 9.462, 5.687], [10.414, 1.648, 5.972], [4.865, 1.198, 13.486], [9.079, 9.995, 8.651], [3.467, 5.588, 7.526], [7.79, 6.24, 5.326], [2.524, 7.428, 5.701], [0.857, 7.606, 7.639], [3.625, 1.691, 6.778], [9.263, 5.832, 5.909], [7.806, 1.228, 12.686], [4.549, 8.162, 10.693], [4.707, 3.779, 14.483], [7.473, 3.935, 12.204], [7.501, 6.695, 11.855], [1.061, 4.887, 7.876], [0.702, 0.437, 12.596], [0.24, 6.236, 8.269], [2.949, 3.075, 7.264], [9.174, 3.035, 8.006], [0.988, 7.881, 6.036], [8.016, 5.235, 11.351], [3.392, 2.814, 10.692], [4.939, 6.402, 5.378], [7.831, 2.153, 5.948], [0.526, 1.56, 11.476], [0.405, 6.331, 9.904], [4.55, 7.909, 7.458], [4.563, 1.795, 10.194], [6.599, 3.22, 8.006], [0.977, 0.293, 7.92], [2.572, 4.368, 8.139], [8.222, 2.506, 11.809], [0.092, 10.316, 9.206], [0.359, 6.064, 11.504], [7.485, 9.06, 10.564], [10.41, 6.859, 5.316], [5.446, 8.224, 12.072], [3.802, 6.824, 6.493], [7.897, 2.334, 10.228], [9.294, 2.764, 6.382], [7.846, 4.855, 9.76], [5.089, 1.95, 6.11], [7.084, 8.311, 11.961], [3.056, 4.048, 9.671], [7.906, 3.385, 8.983], [1.995, 2.159, 11.107], [3.947, 0.714, 8.011], [2.542, 2.341, 14.088], [9.305, 6.053, 7.533], [10.374, 1.185, 10.069], [6.349, 5.993, 7.488], [1.558, 5.284, 12.365], [4.058, 2.604, 13.555], [7.565, 9.588, 8.982], [6.233, 4.165, 5.551], [0.136, 7.269, 12.619], [6.339, 5.727, 5.881], [6.504, 0.295, 8.756], [4.925, 0.49, 9.258], [1.894, 2.859, 15.518], [2.498, 0.951, 5.866], [7.126, 8.416, 7.963], [6.422, 2.822, 6.419], [9.533, 4.225, 5.656], [9.576, 5.136, 11.701], [5.459, 7.187, 9.736], [3.996, 3.435, 12.098], [4.454, 9.658, 10.068], [5.906, 7.376, 8.193], [1.842, 3.288, 19.548], [10.445, 0.649, 17.347], [2.431, 7.335, 14.242], [8.849, 7.131, 23.255], [5.201, 8.538, 19.59], [1.846, 8.385, 21.671], [3.565, 1.936, 19.306], [1.849, 0.41, 21.866], [3.598, 9.797, 22.154], [5.348, 8.385, 21.673], [7.26, 5.517, 18.133], [0.102, 5.981, 23.679], [3.598, 3.174, 23.626], [8.849, 5.658, 21.869], [0.098, 8.421, 23.628], [5.347, 3.134, 21.669], [7.094, 3.173, 23.625], [7.098, 8.423, 23.63], [3.6, 0.734, 23.679], [8.807, 9.826, 18.022], [3.398, 7.318, 19.421], [4.007, 6.518, 16.544], [3.599, 4.546, 22.154], [0.098, 9.796, 22.157], [1.864, 4.904, 18.197], [1.783, 10.349, 18.054], [0.099, 3.172, 23.624], [7.098, 0.734, 23.684], [1.849, 3.136, 21.67], [7.111, 9.185, 20.052], [10.237, 6.526, 15.793], [3.599, 5.983, 23.682], [3.52, 9.683, 20.054], [8.848, 8.385, 21.673], [5.35, 0.41, 21.865], [0.128, 6.026, 17.838], [5.339, 4.291, 17.97], [5.347, 5.66, 21.866], [7.081, 5.033, 16.238], [7.098, 9.796, 22.159], [5.352, 9.987, 18.194], [1.85, 7.13, 23.253], [5.377, 2.892, 19.502], [0.176, 7.184, 19.474], [5.967, 3.444, 15.989], [8.848, 0.409, 21.87], [9.157, 4.571, 18.088], [5.349, 1.881, 23.253], [5.8, 6.783, 18.777], [8.848, 1.881, 23.254], [5.348, 7.131, 23.255], [7.097, 5.984, 23.679], [3.7, 4.381, 20.031], [3.644, 0.68, 17.611], [7.143, 2.185, 15.1], [0.099, 0.733, 23.68], [1.85, 1.882, 23.253], [10.127, 10.073, 15.723], [0.067, 9.664, 20.051], [1.782, 8.677, 19.413], [7.097, 4.547, 22.154], [8.714, 1.844, 17.619], [0.1, 4.546, 22.154], [7.055, 1.722, 19.528], [7.176, 4.311, 19.874], [0.109, 4.248, 20.123], [8.976, 8.488, 19.539], [1.851, 5.66, 21.863], [8.995, 3.001, 19.388], [3.594, 8.424, 23.625], [8.848, 3.135, 21.671], [3.839, 5.725, 18.357], [2.895, 8.047, 16.056], [1.532, 7.72, 17.472], [0.362, 2.036, 18.982], [8.559, 7.117, 18.008], [5.527, 1.873, 17.352], [7.102, 0.55, 17.744], [1.593, 4.456, 15.292], [6.618, 0.468, 14.128], [1.59, 8.977, 12.028], [3.564, 9.852, 16.035], [8.683, 8.444, 15.888], [2.935, 2.404, 16.691], [9.861, 2.578, 12.124], [3.2, 7.497, 11.2], [7.017, 10.079, 15.881], [7.48, 9.108, 13.334], [0.516, 2.076, 15.88], [9.828, 1.136, 14.178], [3.748, 5.869, 12.667], [0.877, 6.033, 14.254]]}, "structure_after_r2SCAN": {"cell_angstrom": [10.5, 10.5, 29.0], "elements": "Si O O O O O O O O O Si Si O Si O O O O O Si O O Si Si Si O O Si O O O O O Si Si Si Si O O O Si O Si O O Si O Si O O O O O O O Si Si O O Si O Si Si O O Si O O O O O Si Hf Hf O Hf Hf O O O Hf O Hf O O O O O O O O O O O Hf Hf O O O O O O O O O O O Hf O O O Hf O Hf Hf O Hf O O Hf O Hf Hf O O Hf O O Hf O O Hf Hf O Hf O O O Hf O Hf O O Hf Sn O O O O Sn O Sn Ca O Ca O O O O O O Ca Ca Sn", "tags": "01001000000011111010000110011010001111010101011010101011001001100001111011121212221222222221112211222112122112121211121212221112211121211112122111111111111111111111", "positions_angstrom": [[1.001, 0.464, 6.314], [0.742, 9.228, 10.106], [0.733, 9.462, 5.687], [10.414, 1.648, 5.972], [5.301, 1.326, 13.214], [9.079, 9.995, 8.651], [3.467, 5.588, 7.526], [7.79, 6.24, 5.326], [2.524, 7.428, 5.701], [0.857, 7.606, 7.639], [3.625, 1.691, 6.778], [9.263, 5.832, 5.909], [8.14, 1.084, 12.454], [4.531, 8.193, 10.644], [5.176, 3.907, 14.236], [7.576, 3.857, 12.184], [7.408, 6.623, 11.825], [1.061, 4.887, 7.876], [0.799, 0.554, 12.567], [0.24, 6.236, 8.269], [2.949, 3.075, 7.264], [9.174, 3.035, 8.006], [0.988, 7.881, 6.036], [8.052, 5.206, 11.363], [3.48, 2.863, 10.64], [4.939, 6.402, 5.378], [7.831, 2.153, 5.948], [0.624, 1.616, 11.402], [0.362, 6.371, 9.883], [4.55, 7.909, 7.458], [4.644, 1.848, 10.145], [6.599, 3.22, 8.006], [0.977, 0.293, 7.92], [2.572, 4.368, 8.139], [8.379, 2.48, 11.708], [0.091, 10.32, 9.198], [0.385, 6.149, 11.478], [7.466, 9.015, 10.534], [10.41, 6.859, 5.316], [5.41, 8.195, 12.047], [3.802, 6.824, 6.493], [7.922, 2.298, 10.172], [9.294, 2.764, 6.382], [7.885, 4.837, 9.772], [5.089, 1.95, 6.11], [7.053, 8.243, 11.908], [3.101, 4.098, 9.654], [7.906, 3.385, 8.983], [2.105, 2.176, 11.044], [3.947, 0.714, 8.011], [3.095, 2.313, 14.184], [9.305, 6.053, 7.533], [10.425, 1.214, 10.029], [6.349, 5.993, 7.488], [1.65, 5.372, 12.233], [4.462, 2.691, 13.416], [7.565, 9.588, 8.982], [6.233, 4.165, 5.551], [0.232, 7.359, 12.593], [6.339, 5.727, 5.881], [6.504, 0.295, 8.756], [4.944, 0.516, 9.242], [2.344, 3.087, 15.419], [2.498, 0.951, 5.866], [7.126, 8.416, 7.963], [6.422, 2.822, 6.419], [9.533, 4.225, 5.656], [9.594, 5.25, 11.76], [5.459, 7.198, 9.73], [4.128, 3.511, 12.007], [4.469, 9.711, 10.087], [5.906, 7.376, 8.193], [2.515, 3.547, 18.922], [11.017, 0.836, 17.07], [2.656, 7.581, 13.956], [9.457, 7.512, 22.724], [5.814, 8.794, 19.093], [2.453, 8.766, 21.14], [4.226, 2.215, 19.05], [2.456, 0.792, 21.335], [4.206, 10.179, 21.624], [5.956, 8.767, 21.142], [7.832, 5.795, 17.609], [0.709, 6.362, 23.148], [4.206, 3.556, 23.095], [9.456, 6.04, 21.338], [0.706, 8.802, 23.097], [5.954, 3.516, 21.138], [7.702, 3.554, 23.094], [7.705, 8.805, 23.099], [4.207, 1.116, 23.148], [9.355, 10.092, 17.592], [4.011, 7.617, 18.968], [4.513, 6.903, 16.022], [4.206, 4.927, 21.624], [0.706, 10.177, 21.626], [2.507, 5.235, 17.694], [2.36, 10.595, 17.659], [0.707, 3.554, 23.093], [7.705, 1.115, 23.153], [2.456, 3.517, 21.139], [7.698, 9.526, 19.56], [10.668, 6.639, 15.662], [4.207, 6.365, 23.151], [4.133, 10.044, 19.443], [9.455, 8.767, 21.142], [5.958, 0.791, 21.334], [0.687, 6.185, 17.701], [5.93, 4.604, 17.439], [5.955, 6.041, 21.335], [7.695, 5.276, 15.711], [7.706, 10.177, 21.628], [5.986, 10.261, 17.755], [2.458, 7.512, 22.722], [5.978, 3.26, 19.035], [0.753, 7.499, 19.197], [6.605, 3.66, 15.552], [9.455, 0.79, 21.339], [9.653, 4.78, 17.604], [5.957, 2.262, 22.722], [6.375, 7.1, 18.198], [9.456, 2.263, 22.724], [5.956, 7.512, 22.724], [7.704, 6.366, 23.148], [4.313, 4.723, 19.495], [4.229, 0.861, 17.463], [7.68, 2.268, 14.731], [0.707, 1.115, 23.149], [2.457, 2.264, 22.722], [10.782, 10.272, 15.438], [0.645, 10.022, 19.508], [2.353, 8.926, 18.961], [7.705, 4.928, 21.623], [9.27, 2.091, 17.198], [0.707, 4.928, 21.623], [7.647, 2.068, 19.103], [7.717, 4.677, 19.4], [0.755, 4.705, 19.501], [9.557, 8.783, 19.089], [2.459, 6.042, 21.332], [9.573, 3.279, 18.927], [4.202, 8.806, 23.094], [9.455, 3.516, 21.14], [4.448, 6.071, 17.81], [3.317, 8.405, 15.641], [2.034, 7.983, 17.111], [0.895, 2.322, 18.671], [9.13, 7.359, 17.684], [6.039, 2.15, 16.957], [7.676, 0.836, 17.364], [2.208, 4.64, 14.941], [6.951, 0.469, 13.899], [1.657, 9.07, 12.012], [4.159, 10.141, 15.729], [9.295, 8.631, 15.541], [3.188, 2.756, 16.809], [10.003, 2.711, 11.992], [3.172, 7.528, 11.084], [7.65, 10.273, 15.594], [7.518, 9.037, 13.243], [0.921, 2.383, 15.682], [10.022, 1.482, 14.157], [3.917, 5.944, 12.527], [1.199, 6.167, 14.105]]}, "run_times": ["melt and quench of 2 cells with the learned potential PET-MAD, 64 runs (164 atoms): 2,916 to 5,098 s each on 4 vCPUs (AMD EPYC, Intel Xeon).", "r²SCAN relaxation, 128 runs (164 atoms): 119 to 1,020 s each on 16 vCPUs (AMD EPYC, Intel Xeon).", "HSE06 single point, 2 runs (164 atoms): 821 to 843 s each on 16 vCPUs (Intel Xeon)."]}